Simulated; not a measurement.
{"formula": "ZnTiV(PO4)3", "space_group": "Cc", "property": "magnetic ground state among collinear orders", "method": {"name": "r²SCAN+U (U = 1.4 eV on Ti and 1 eV on V)", "program": "dft", "known_error": "On oxides and halides with a U in our tests, it told rightly whether a magnet has a net moment or is an antiferromagnet in 158 of 184, missed measured ordered moments by 0.3 μB on average, and gave an order to 10 of 11 that really have none. Its competing phases and elements may have used any of our builds. Put on one zero, their energies agreed within 0.13 meV per atom in nine of ten, but about one magnetic run in fifty ended in another state."}, "notes": ["The moments are spins alone, and a site's is that within a sphere whose radius is about 0.4 of its atom's shortest bond.", "The crystal's structure is within 0.1 Å of space group R3c.", "In our tests on oxides, the gap in r²SCAN with a U missed measured ones by 0.5 eV on average, and was about as often too wide as too narrow.", "With a U, an order of the d orbitals can distort a crystal far more than it really does."], "caution": "Some of these results are doubtful; see the notes after them.", "structure": {"cell": {"a": 14.546, "b": 8.54, "c": 8.483, "beta": 124.5}, "sites": [["Zn", "4a", 0, 0.2484, 0], ["Ti", "4a", 0.1471, 0.2502, 0.857], ["V", "4a", 0.3618, 0.2479, 0.6433], ["P", "4a", 0.1075, 0.3984, 0.4582], ["P", "4a", 0.2533, 0.0444, 0.2479], ["P", "4a", 0.4013, 0.3964, 0.0458], ["O", "4a", 0.0188, 0.326, 0.2625], ["O", "4a", 0.0878, 0.4221, 0.9454], ["O", "4a", 0.0973, 0.3431, 0.6213], ["O", "4a", 0.1591, 0.1488, 0.088], ["O", "4a", 0.1949, 0.0608, 0.8143], ["O", "4a", 0.2193, 0.355, 0.5003], ["O", "4a", 0.2865, 0.3482, 0.002], ["O", "4a", 0.3074, 0.0542, 0.6746], ["O", "4a", 0.3446, 0.1489, 0.4075], ["O", "4a", 0.414, 0.339, 0.8928], ["O", "4a", 0.4191, 0.4248, 0.5619], ["O", "4a", 0.4876, 0.3225, 0.2447]], "relaxed_in": "r²SCAN+U (U = 1.4 eV on Ti and 1 eV on V)", "starting_structure": "a calculated one from the Materials Project"}, "values": {"magnetic_order": "ferromagnetic", "kind_of_order_is_decided_in_this_method": false, "net_moment_μB_per_formula_unit": 2.0, "magnetisation_T": 0.11, "site_moments_μB": {"V": 1.49}, "list_of_orders": [{"order": "spins opposed in 3/4 of the V–V pairs at 5.99 Å and none at 6.04 Å", "energy_meV_per_magnetic_atom": -0.1}, {"order": "parallel spins", "energy_meV_per_magnetic_atom": 0}, {"order": "spins opposed in 1/4 of the V–V pairs at 5.99 Å and half at 6.04 Å", "energy_meV_per_magnetic_atom": 0.1}, {"order": "spins opposed in half of the V–V pairs at 5.99 Å and none at 6.04 Å", "energy_meV_per_magnetic_atom": 0.2}, {"order": "spins opposed in all of the V–V pairs at 5.99 Å and all at 6.04 Å", "energy_meV_per_magnetic_atom": 0.3}]}, "ground_state": {"method": "r²SCAN+U", "program": "dft", "energy_above_hull_meV_per_atom": 16}, "notes_on_the_results": {"notes": ["By their coarse meshes of k-points, the list's energies can be several meV off.", "The lowest orders that were compared lie within 1 meV per magnetic atom of each other, so in this method the crystal would order only below about 10 K, if at all, unless other pairs of spins couple more strongly.", "The crystal's relaxation began in space group R3c with 36 atoms in the primitive cell, and didn't keep that symmetry.", "The magnetic order is undecided, since the lowest states are too close to rank with confidence. One of them has opposed spins and no net moment, and the values are for another.", "No state is clearly lower than this one, of those found from ten collinear starts. The list's distances and energies, per V, are from rougher runs with fewer k-points, on the structure relaxed from parallel spins. With the full k-points, and relaxed only where that promised a gain, the best other state lies 0.1 meV per V lower. That is so slight that parallel spins are shown by convention. The gap depends on the order: in r²SCAN+U and on the same k-points, another state, with opposed spins and no net moment, has a gap that is 0.09 eV wider. In the rougher runs, an opposed order at +0.3 meV per V has a gap in r²SCAN+U that is 0.14 eV wider than parallel spins'. The list leaves out further states, from +0.2 up.", "The electrons with a U may settle in several states, and this is the lowest that a search found in this cell. The orbitals with a U have less symmetry than the starting structure, and the atoms were free to follow. A run that starts from free atoms' orbitals, with high parallel spins, ends instead in a metal. That lies 20 meV per atom above the lowest state that a search of the orbitals finds, with both on a starting guess that a learned potential had relaxed and DFT hadn't."]}}